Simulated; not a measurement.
{"formula": "PbGaTaO5", "space_group": "C2/c", "property": "orbital make-up of the electronic states", "method": {"name": "r²SCAN, with Löwdin's projections of the states", "program": "our DFT code", "known_error": "In our tests on 61 crystals, our DFT code and VASP agreed within 0.05 eV on a centre and 1 point on a share nine times in ten, but another choice of orbitals often changes a share by 10 to 60% of itself, and typically moves a centre by 0.1 eV, or by 0.3 for an early metal's d and 0.7 for a metal's p."}, "notes": ["Our DFT code projects the states on free atoms' orbitals, made orthogonal by Löwdin's method, and our own script averages over energy, so counts and shares are approximate.", "A shell's centre is the mean energy of the middle 80% of its filled states, over all its element's atoms, and its marks are the means around their 10% and 90% points. Its count includes its share of the bonds, so a formally empty shell has one too.", "What a shell has below the lowest energy that is counted, as in the 2s bands of N, O and F, is left out, so its count can be short.", "Energies are from the valence-band top, and states are counted down to −12 eV, or −17 for Pb 6s and Ga 4s. A shell may have gaps between its marks, so its centre is a mean and needn't be a level. Weight in a distant band can pull a mark far out, and the centre too.", "The shares of the highest filled and the lowest empty state are means over any states that are degenerate with them. Those within 0.3 eV can differ, since a flatter band nearby can outweigh that state.", "The rest of the states lies in shells that aren't named, such as most elements' outer s, or in no orbital, as between the atoms. Most metals' empty p shells aren't projected on, so their neighbours' counts and shares take in part of that weight.", "These states are calculated without spin–orbit coupling, which would split Pb 6p and Ta 5d.", "The remaining notes are on the crystal's structure and ground state.", "In a wide-gap oxide of Ti, V, Nb, Ta, Mo or W, the gap in r²SCAN is typically 0 to 15% below the measured edge of absorption, by our tests.", "With spin–orbit coupling a gap in r²SCAN is usually too narrow, so it needn't be nearer the real one than the gap without."], "structure": {"cell": {"a": 6.983, "b": 9.288, "c": 7.516, "beta": 114.39}, "sites": [["Pb", "4e", 0, 0.3277, 0.25], ["Ga", "4e", 0, 0.6856, 0.25], ["Ta", "4a", 0, 0, 0], ["O", "4e", 0, 0.0612, 0.25], ["O", "8f", 0.0946, 0.2002, 0.6013], ["O", "8f", 0.2043, 0.4377, 0.9111]], "relaxed_in": "r²SCAN", "starting_structure": "a calculated one from the Alexandria database"}, "values": {"filled_shells": {"Pb 6s": {"electrons_per_atom": 1.9, "centre_eV": -5.54, "lower_mark_eV": -7.4, "upper_mark_eV": -0.7}, "Pb 6p": {"electrons_per_atom": 0.8, "centre_eV": -3.45, "lower_mark_eV": -5.1, "upper_mark_eV": -1.7}, "Ga 4s": {"electrons_per_atom": 0.5, "centre_eV": -6.34, "lower_mark_eV": -7.0, "upper_mark_eV": -4.2}, "Ga 4p": {"electrons_per_atom": 0.8, "centre_eV": -4.19, "lower_mark_eV": -6.1, "upper_mark_eV": -2.3}, "Ta 5d": {"electrons_per_atom": 2.3, "centre_eV": -4.36, "lower_mark_eV": -6.5, "upper_mark_eV": -2.1}, "O 2p": {"electrons_per_atom": 4.9, "centre_eV": -2.93, "lower_mark_eV": -5.7, "upper_mark_eV": -1.2}}, "shares_within_0.3_eV_of_the_valence_band_top_percent": {"O 2p": 72, "Pb 6s": 24, "Ta 5d": 2, "Pb 6p": 1, "the rest": 2}, "shares_within_0.3_eV_of_the_conduction_band_bottom_percent": {"Ta 5d": 38, "Pb 6p": 36, "O 2p": 9, "Ga 4s": 6, "Ga 4p": 2, "the rest": 9}, "shares_of_the_highest_filled_state_percent": {"O 2p": 74, "Pb 6s": 25, "the rest": 1}, "shares_of_the_lowest_empty_state_percent": {"Pb 6p": 58, "Ta 5d": 14, "Ga 4s": 7, "O 2p": 6, "Ga 4p": 1, "Pb 6s": 1, "the rest": 13}}, "ground_state": {"method": "r²SCAN", "program": "our DFT code", "energy_above_hull_meV_per_atom": 22, "magnetic_order": "none"}, "run_times": {"this_property": ["Our DFT code, r²SCAN single point with density of states (16 atoms, 100 k-points, 968-point k-mesh for the density of states): 44 s on 16 vCPUs (Intel Xeon)."]}}